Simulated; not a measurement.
{"formula": "CoPd2Te4", "space_group": "C2/m", "property": "orbital make-up of the electronic states", "method": {"name": "r²SCAN, with Löwdin's projections of the states", "program": "our DFT code", "known_error": "In our tests on 61 crystals, our DFT code and VASP agreed within 0.05 eV on a centre and 1 point on a share nine times in ten, but another choice of orbitals often changes a share by 10 to 60% of itself, and typically moves a centre by 0.1 eV, or by 0.3 for an early metal's d and 0.7 for a metal's p."}, "notes": ["Our DFT code projects the states on free atoms' orbitals, made orthogonal by Löwdin's method, and our own script averages over energy, so counts and shares are approximate.", "A shell's centre is the mean energy of the middle 80% of its filled states, over all its element's atoms, and its marks are the means around their 10% and 90% points. Its count includes its share of the bonds, so a formally empty shell has one too.", "Energies are from the Fermi level, and states are counted down to −12 eV, or −17 for Te 5s and Te 5p. A shell may have gaps between its marks, so its centre is a mean and needn't be a level. Weight in a distant band can pull a mark far out, and the centre too.", "Densities of states are of both spins, and are converged to about 5%, except beside narrow peaks and in dips. Those at the Fermi level are averaged over about 0.1 eV, so beside a steep edge they take in its tail.", "The rest of the states lies in shells that aren't named, such as most elements' outer s, or in no orbital, as between the atoms. Most metals' empty p shells aren't projected on, so their neighbours' counts and shares take in part of that weight.", "These states are calculated without spin–orbit coupling, which would split Te 5p.", "The remaining notes are on the crystal's structure and ground state.", "r²SCAN can give a metal moments that are too large, or that the real one lacks, and can choose the wrong order."], "values": {"filled_shells": {"Co 3d": {"electrons_per_atom": 7.9, "centre_eV": -2.25, "lower_mark_eV": -4.3, "upper_mark_eV": -0.7}, "Pd 4d": {"electrons_per_atom": 9.2, "centre_eV": -3.56, "lower_mark_eV": -5.2, "upper_mark_eV": -1.8}, "Te 5s": {"electrons_per_atom": 1.9, "centre_eV": -11.91, "lower_mark_eV": -13.0, "upper_mark_eV": -6.8}, "Te 5p": {"electrons_per_atom": 4.2, "centre_eV": -3.76, "lower_mark_eV": -6.1, "upper_mark_eV": -0.9}}, "states_at_the_fermi_level_per_eV_per_atom": 0.58, "mean_states_per_eV_per_atom_in_ranges_from_the_fermi_level": {"−1.5 to 0 eV": 0.65, "−0.3 to 0 eV": 0.55, "0 to 0.3 eV": 0.62, "0 to 1.5 eV": 0.62}, "shares_at_the_fermi_level_percent": {"Te 5p": 51, "Co 3d": 20, "Pd 4d": 20, "Te 5s": 4, "the rest": 5}, "states_at_the_fermi_level_per_eV_per_atom_of_its_element": {"Co 3d": 0.83, "Pd 4d": 0.41, "Te 5s": 0.039, "Te 5p": 0.52}}, "structure": {"cell": {"a": 12.913, "b": 4.116, "c": 6.971, "beta": 121.99}, "sites": [["Co", "2a", 0, 0, 0], ["Pd", "4i", 0.2584, 0, 0.2741], ["Te", "4i", 0.1124, 0, 0.4463], ["Te", "4i", 0.3756, 0, 0.0346]], "relaxed_in": "r²SCAN", "starting_structure": "a calculated one from the Alexandria database"}, "ground_state": {"method": "r²SCAN", "program": "our DFT code", "energy_above_hull_meV_per_atom": 59, "magnetic_order": "antiferromagnetic"}, "notes_on_the_results": {"notes": ["Within 1.5 eV of the Fermi level the density of states, per eV and atom and averaged over about 0.1 eV, is highest (0.87) at −1.20 eV. Within 1.5 eV of the Fermi level it is lowest (0.53) at −0.25 eV."]}, "run_times": {"this_property": ["Our DFT code, r²SCAN single point with density of states (14 atoms, 9×9×9 k-mesh, 17×17×17 k-mesh for the density of states, spin-polarised): 6.5 min on 16 vCPUs (AMD EPYC)."]}}